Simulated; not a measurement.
{"formula": "Hf2FeAu", "space_group": "P4/mmm", "property": "magnetic ordering temperature, exchange couplings and magnons", "method": {"name": "r²SCAN linear response, with a classical Monte Carlo", "program": "The DFT code and UppASD 6.0.2"}, "notes": ["The spins are turned slightly, with all the electrons free to relax, and the energy is mapped on E = −Σ J e·e over pairs of unit vectors, so a positive J favours parallel spins.", "The Curie–Weiss temperature is much rougher than an ordering temperature, and can have the wrong sign where couplings compete.", "A coupling's neighbours are the number of such pairs that an atom of its first site has, on average.", "The values leave out spin–orbit coupling.", "The remaining notes are on the crystal's structure and ground state.", "r²SCAN puts the magnetic metals Cr, Fe and Co too low in energy beside many of their compounds, so one that has been made can seem unstable, most of all where that element is among its competing phases.", "r²SCAN can give a metal moments that are too large, or that the real one lacks, and can choose the wrong order."], "caution": "Some of these results are doubtful; see the notes after them.", "values": {"neel_temperature_K": 701, "mean_field_temperature_K": 933, "curie_weiss_temperature_K": 725, "model_keeps_the_order": true, "magnon_bandwidth_meV": 411, "fastest_magnon_speed_km_per_s": 40, "slowest_magnon_speed_km_per_s": 33, "mean_spins_by_hirshfeld_partitioning_μB": {"Fe": 1.71}, "chief_couplings": [{"pair": "Fe–Fe", "distance_Å": 3.23, "neighbours": 4, "spins": "parallel", "J_meV": 39.5}, {"pair": "Fe–Fe", "distance_Å": 4.57, "neighbours": 4, "spins": "parallel", "J_meV": 6.7}, {"pair": "Fe–Fe", "distance_Å": 6.47, "neighbours": 4, "spins": "parallel", "J_meV": 6.2}, {"pair": "Fe–Fe", "distance_Å": 6.78, "neighbours": 2, "spins": "opposed", "J_meV": -9.7}]}, "structure": {"cell": {"a": 3.234, "c": 6.78}, "sites": [["Hf", "2g", 0, 0, 0.2258], ["Fe", "1c", 0.5, 0.5, 0], ["Au", "1d", 0.5, 0.5, 0.5]], "relaxed_in": "r²SCAN", "starting_structure": "a calculated one from the Alexandria database"}, "ground_state": {"method": "r²SCAN", "program": "dft", "energy_above_hull_meV_per_atom": 75, "magnetic_order": "antiferromagnetic"}, "notes_on_the_results": {"notes": ["In this calculation it is a metal. The moment on Hf (0.42 μB) counts as induced, and not as a spin. Induced moments are by Hirshfeld's partitioning. The spins of Fe are given the atoms' own moments, by Hirshfeld's partitioning, since the DFT code's figure for the moment that turns with each is much smaller, or of the other sign. The magnons depend on that choice, and are rough.", "All of one atom's couplings add up to: Fe +241 meV. In such a sum each counts as positive where it favours this order. The model fades them out between 12 and 24 Å, and each sum is of the faded ones, though the chief couplings are given whole. In the model, parallel spins lie 27 meV per spin above this order, with the structure held.", "In the model this order is stable against every small turn, so no spiral, canting or other order lies lower.", "The magnons are from linear spin-wave theory without anisotropy. The higher magnons would be broadened by the electrons' spin flips.", "The response is on a k-mesh of 648 points, with a smearing of 0.1 eV.", "A metal's distant couplings converge slowly. In our test on 142 metals of up to 16 atoms, by the force theorem, a k-mesh 1.5 times as fine, with the couplings faded out by 36 Å, changed the mean-field temperature by a median 1%. It changed those stiffnesses and magnon speeds that we would give as values by a median 3%, and one in ten by over 14%, and it reversed the order's stability against small turns in 9 of the metals."]}, "run_times": {"this_property": ["r²SCAN single point (8 atoms, 98 k-points, spin-polarised, light settings): 16 s on 4 vCPUs (Intel Xeon).", "r²SCAN single point with exchange couplings (8 atoms, 648 k-points, spin-polarised): 4.9 min on 8 vCPUs (Intel Xeon).", "UppASD, classical Heisenberg Monte Carlo temperature scan with the model's ground state and spin waves (2 spins and 830 couplings per cell, supercells of some thousands of spins): 7.2 min on 2 vCPUs (AMD EPYC).", "Together these used 55 vCPU-minutes."]}}